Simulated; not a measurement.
{"material": "amorphous SiO₂/largely crystalline HfO₂ with an oxide layer of 75% Ge and 25% Ti", "family": "dipole layers between amorphous silica and largely crystalline hafnia", "design": {"dopant": "Ge", "codopant": "Ti", "share": 25}, "added_cations_1e14_per_cm2": {"Ge": 5.44, "Ti": 1.81}, "method": "Learned potentials made this structure. NEP89 quenched the two films, and PET-MAD relaxed them, and then, with every mass set to 25 u, melted the middle of the stack at 5000 K, held it at 3200 K for 4.5 ps, cooled it to 1400 K in 9 ps and then to 100 K, and relaxed it. r²SCAN at 500 eV (PAW, Γ point, dipole correction) then relaxed it for up to 12 steps, towards 0.12 eV/Å. Atoms tagged 0 stayed where the potentials put them, and those tagged 2 moved as one body. The undoped stacks' and crystalline oxides' values were calculated beforehand in the DFT code, with the same PAW files. A threshold shift is the vacuum step of a blank, which is the same stack with a layer of HfO₂, less this stack's.", "check_against_measurements": "This method missed its check: for six elements, differences between mean shifts were 0.32 V off, where 0.25 was allowed and predicting no change gives 0.44. That supports a large change's direction, and not its size. The other quantities are unchecked. No measured shift was compared for Ge. Measured with Ti alone, in other stacks: about +0.25 V for 1 nm of its oxide (Maeng et al., Applied Physics Letters 96, 082905, 2010).", "limits": "There is no silicon channel, gate metal or fixed charge, and the layer was put at the interface by hand. The potentials have no explicit long-range electrostatics. PET-MAD's energies favour large dipoles more than r²SCAN's do, so it probably exaggerates differences between layers. The slab's free faces can set its gap. The melt's height is fixed by an assumed volume for each oxide, which the added thickness mostly repeats.", "note": "This is one small glass. Its step scatters from glass to glass by 0.6 to 1.2 V, depending on the layer, so only the mean of many is a prediction. A state's shares are as the DFT code divides it among the atoms, and another division would give other shares.", "zero_of_the_shifts": "The blank only adds HfO₂ to HfO₂, which should shift nothing, yet its vacuum step lies 0.26 ± 0.05 V from that of the stack with no layer, for an unknown cause. So the zero of these shifts is unsure by about that much, and those from the blank were mostly more negative than the measured ones. This layer's mean shift is negative from the blank and positive from the stack with no layer, so the calculation doesn't show which way it moves a threshold.", "threshold_shift_of_all_cells_V": {"mean": -0.03, "standard_error": 0.064, "cells": 124, "mean_from_the_stack_with_no_layer": 0.237}, "r2SCAN": {"vacuum_step_hafnia_less_silica_eV": -1.16, "slab_gap_eV": 4.036, "highest_filled_state_shares": {"O": 0.95, "Si": 0.0, "Hf": 0.05, "Ge": 0.0, "Ti": 0.0}, "lowest_empty_state_shares": {"O": 0.23, "Si": 0.01, "Hf": 0.04, "Ge": 0.01, "Ti": 0.72}, "threshold_shift_V": -0.425, "largest_force_left_eV_per_angstrom": 0.067, "dopants": {"Ge": {"effective_coordination_number": 3.99, "oxygen_bond_angstrom": 1.748, "share_of_its_oxygens_on_Si": 0.4, "share_of_its_oxygens_on_Hf": 0.35}, "Ti": {"effective_coordination_number": 4.27, "oxygen_bond_angstrom": 1.849, "share_of_its_oxygens_on_Si": 0.38, "share_of_its_oxygens_on_Hf": 0.5}}, "Si_O_Si_bridges": 42, "oxygens_on_one_Si": 13, "O_O_bonds": 0}, "structure_from_the_learned_potentials": {"cell_angstrom": [10.5, 10.5, 29.0], "elements": "O O Si O O O O Si O O O Si O O O Si O Si Si O O O O O O O Si O Si Si O O O Si O O Si O Si O Si O O O O Si O O Si O Si O O O O Si O O Si O O Si Si O O Si Si O Si Si O O O Hf O Hf O Hf Hf Hf Hf Hf O O O O O Hf O O O O O O O Hf O Hf O Hf O Hf O O Hf O Hf O Hf O O O Hf O O O O Hf O O O O O Hf O Hf Hf O O O Hf O Hf O O O O Hf O Hf O O O O O O O Ge Ti O O O Ge O O Ti Ge O Ge O O O O O O O Ge Ge", "tags": "011101100111100111110100110110010101000001100110000011000111101100001101111222121222221211121211222122211122121111222122121211211211111122222121111111111111111111111111", "positions_angstrom": [[8.967, 6.445, 8.254], [2.98, 2.957, 12.984], [2.193, 2.6, 11.639], [5.134, 6.714, 9.836], [9.405, 0.626, 8.14], [4.615, 5.605, 14.525], [9.33, 4.866, 10.424], [9.169, 3.607, 6.385], [5.308, 5.463, 5.426], [5.332, 3.824, 12.988], [8.431, 8.372, 17.414], [5.573, 6.882, 14.008], [2.718, 7.551, 11.363], [7.286, 8.563, 8.018], [1.901, 3.538, 7.667], [0.185, 0.293, 11.984], [6.846, 6.665, 14.978], [2.033, 4.361, 9.072], [9.056, 10.495, 9.56], [2.928, 9.585, 9.887], [4.008, 9.13, 7.507], [3.594, 4.756, 9.207], [6.119, 5.39, 7.859], [0.86, 5.498, 8.927], [3.222, 9.73, 12.797], [7.567, 0.245, 10.154], [3.455, 10.267, 8.502], [5.17, 2.983, 10.453], [2.548, 9.15, 11.401], [6.698, 5.622, 6.307], [3.082, 10.198, 5.345], [0.962, 9.445, 11.676], [2.336, 0.606, 7.678], [6.967, 0.796, 11.572], [7.866, 4.524, 5.96], [1.087, 1.608, 12.311], [9.377, 0.523, 6.513], [7.292, 7.122, 5.951], [1.704, 3.716, 6.064], [3.676, 7.601, 5.211], [1.979, 0.696, 6.083], [8.586, 8.983, 14.873], [5.886, 6.928, 12.413], [3.804, 6.419, 7.391], [4.608, 0.813, 9.025], [3.854, 4.265, 13.608], [5.37, 0.61, 11.497], [8.884, 2.026, 6.061], [8.414, 7.812, 8.928], [9.402, 3.874, 7.97], [4.685, 5.792, 8.582], [0.396, 0.261, 5.936], [1.667, 3.63, 10.498], [0.049, 3.813, 12.883], [2.661, 4.949, 5.501], [9.754, 5.168, 8.875], [0.123, 4.007, 5.703], [9.52, 6.629, 15.602], [9.308, 8.173, 16.072], [6.704, 4.936, 10.989], [7.622, 7.338, 10.313], [7.172, 8.71, 6.384], [6.148, 3.57, 11.617], [3.004, 1.516, 10.795], [8.358, 9.813, 6.015], [4.127, 9.036, 5.89], [3.829, 6.07, 5.808], [2.122, 2.226, 5.508], [6.35, 6.518, 10.906], [4.555, 1.5, 10.444], [5.762, 9.239, 5.718], [9.469, 8.92, 9.411], [8.075, 4.272, 15.962], [9.14, 5.07, 19.644], [3.865, 9.768, 20.16], [3.914, 9.452, 22.254], [0.413, 5.571, 23.734], [2.161, 1.616, 23.358], [3.759, 8.601, 18.036], [7.41, 4.208, 22.264], [5.618, 6.44, 19.745], [2.162, 6.868, 23.362], [9.152, 5.618, 21.782], [7.414, 8.016, 23.789], [9.15, 0.368, 21.771], [0.412, 8.014, 23.785], [2.079, 9.813, 18.431], [0.412, 4.205, 22.26], [7.077, 1.537, 19.311], [0.291, 6.513, 12.208], [0.744, 1.7, 19.903], [5.665, 8.338, 21.973], [5.497, 2.721, 17.237], [2.161, 5.617, 21.779], [0.206, 3.432, 15.859], [1.123, 10.496, 16.807], [7.41, 2.763, 23.787], [7.412, 9.454, 22.254], [9.158, 3.092, 21.97], [8.922, 8.208, 19.276], [9.161, 8.338, 21.97], [0.411, 9.453, 22.256], [7.406, 0.321, 23.728], [0.511, 4.469, 20.195], [4.231, 5.233, 16.678], [10.198, 9.701, 19.799], [9.158, 1.617, 23.356], [5.66, 3.091, 21.973], [2.559, 0.906, 19.634], [5.663, 5.62, 21.781], [5.583, 5.15, 18.206], [9.146, 3.39, 18.477], [0.075, 2.309, 14.127], [9.958, 0.751, 10.642], [3.913, 0.318, 23.727], [2.164, 3.088, 21.968], [0.412, 2.761, 23.78], [9.463, 1.081, 19.514], [5.659, 0.368, 21.769], [3.912, 8.013, 23.785], [7.624, 6.687, 19.766], [2.162, 8.338, 21.97], [7.514, 9.539, 20.175], [5.664, 6.867, 23.367], [9.899, 0.988, 17.518], [5.756, 3.149, 19.219], [5.66, 1.614, 23.357], [8.372, 5.361, 13.168], [4.022, 4.425, 20.161], [0.404, 0.321, 23.727], [5.789, 10.43, 19.638], [7.235, 4.213, 20.189], [2.306, 5.356, 19.578], [4.393, 1.752, 19.736], [1.543, 1.273, 15.118], [8.881, 1.834, 15.077], [7.409, 5.571, 23.744], [9.161, 6.868, 23.366], [3.909, 2.76, 23.787], [3.912, 4.205, 22.261], [2.159, 0.366, 21.774], [3.949, 7.116, 16.766], [3.912, 5.57, 23.736], [3.404, 7.028, 19.431], [2.895, 9.52, 15.969], [6.853, 0.45, 15.74], [2.954, 5.288, 12.703], [1.957, 6.68, 12.662], [9.226, 2.968, 16.666], [7.37, 10.434, 12.85], [9.87, 0.396, 13.368], [4.287, 1.292, 15.246], [9.753, 5.124, 12.1], [0.24, 8.852, 16.318], [2.673, 4.765, 17.748], [8.123, 0.141, 14.462], [5.475, 1.103, 16.506], [7.288, 2.4, 11.821], [8.261, 5.641, 14.908], [2.46, 1.707, 17.492], [2.079, 7.551, 14.172], [4.974, 10.412, 17.719], [4.894, 8.281, 14.41], [3.332, 3.808, 15.254], [10.175, 6.663, 19.05], [5.575, 8.28, 18.943], [2.904, 2.168, 15.851], [3.245, 8.865, 14.378]]}, "structure_after_r2SCAN": {"cell_angstrom": [10.5, 10.5, 29.0], "elements": "O O Si O O O O Si O O O Si O O O Si O Si Si O O O O O O O Si O Si Si O O O Si O O Si O Si O Si O O O O Si O O Si O Si O O O O Si O O Si O O Si Si O O Si Si O Si Si O O O Hf O Hf O Hf Hf Hf Hf Hf O O O O O Hf O O O O O O O Hf O Hf O Hf O Hf O O Hf O Hf O Hf O O O Hf O O O O Hf O O O O O Hf O Hf Hf O O O Hf O Hf O O O O Hf O Hf O O O O O O O Ge Ti O O O Ge O O Ti Ge O Ge O O O O O O O Ge Ge", "tags": "011101100111100111110100110110010101000001100110000011000111101100001101111222121222221211121211222122211122121111222122121211211211111122222121111111111111111111111111", "positions_angstrom": [[8.967, 6.445, 8.254], [3.037, 2.988, 12.955], [2.253, 2.635, 11.603], [5.149, 6.739, 9.813], [9.405, 0.626, 8.14], [4.707, 5.709, 14.387], [9.36, 4.89, 10.431], [9.169, 3.607, 6.385], [5.308, 5.463, 5.426], [5.391, 3.867, 12.902], [8.725, 8.503, 17.3], [5.714, 6.953, 13.941], [2.792, 7.562, 11.357], [7.286, 8.563, 8.018], [1.901, 3.538, 7.667], [0.261, 0.292, 11.965], [6.937, 6.662, 14.969], [2.037, 4.372, 9.06], [9.067, 10.482, 9.553], [2.934, 9.585, 9.867], [4.008, 9.13, 7.507], [3.596, 4.766, 9.211], [6.119, 5.39, 7.859], [0.86, 5.498, 8.927], [3.312, 9.78, 12.732], [7.57, 0.249, 10.111], [3.455, 10.267, 8.502], [5.233, 3.002, 10.383], [2.608, 9.156, 11.382], [6.698, 5.622, 6.307], [3.082, 10.198, 5.345], [1.027, 9.444, 11.659], [2.336, 0.606, 7.678], [7.032, 0.847, 11.535], [7.866, 4.524, 5.96], [1.153, 1.622, 12.234], [9.377, 0.523, 6.513], [7.292, 7.122, 5.951], [1.704, 3.716, 6.064], [3.676, 7.601, 5.211], [1.979, 0.696, 6.083], [8.725, 9.0, 14.737], [6.0, 6.974, 12.356], [3.804, 6.419, 7.391], [4.608, 0.813, 9.025], [3.932, 4.323, 13.538], [5.432, 0.67, 11.502], [8.884, 2.026, 6.061], [8.414, 7.812, 8.928], [9.402, 3.874, 7.97], [4.685, 5.792, 8.582], [0.396, 0.261, 5.936], [1.679, 3.642, 10.476], [0.138, 3.846, 12.832], [2.661, 4.949, 5.501], [9.754, 5.168, 8.875], [0.123, 4.007, 5.703], [9.7, 6.7, 15.504], [9.537, 8.264, 15.924], [6.755, 4.963, 10.905], [7.655, 7.371, 10.311], [7.172, 8.71, 6.384], [6.211, 3.601, 11.538], [3.063, 1.554, 10.766], [8.358, 9.813, 6.015], [4.127, 9.036, 5.89], [3.829, 6.07, 5.808], [2.122, 2.226, 5.508], [6.386, 6.536, 10.854], [4.61, 1.524, 10.425], [5.762, 9.239, 5.718], [9.488, 8.914, 9.39], [8.294, 4.365, 15.968], [9.53, 5.221, 19.489], [4.253, 9.908, 20.012], [4.318, 9.613, 22.095], [0.816, 5.732, 23.575], [2.565, 1.776, 23.198], [4.11, 8.718, 17.917], [7.814, 4.369, 22.105], [6.007, 6.584, 19.583], [2.566, 7.029, 23.203], [9.556, 5.779, 21.624], [7.818, 8.177, 23.63], [9.554, 0.528, 21.612], [0.816, 8.175, 23.626], [2.413, 9.899, 18.329], [0.816, 4.366, 22.1], [7.413, 1.69, 19.112], [0.349, 6.57, 12.239], [1.122, 1.824, 19.769], [6.069, 8.499, 21.814], [5.767, 2.876, 17.092], [2.565, 5.778, 21.62], [0.437, 3.512, 15.764], [1.397, 10.542, 16.73], [7.813, 2.924, 23.628], [7.815, 9.615, 22.095], [9.562, 3.253, 21.812], [9.296, 8.354, 19.137], [9.565, 8.499, 21.811], [0.815, 9.614, 22.097], [7.81, 0.482, 23.57], [0.895, 4.635, 20.044], [4.569, 5.33, 16.543], [10.581, 9.832, 19.638], [9.562, 1.778, 23.198], [6.064, 3.252, 21.814], [2.933, 1.032, 19.47], [6.067, 5.781, 21.622], [5.963, 5.301, 18.044], [9.535, 3.463, 18.413], [0.262, 2.349, 14.074], [9.949, 0.72, 10.666], [4.317, 0.479, 23.568], [2.567, 3.249, 21.809], [0.816, 2.922, 23.621], [9.831, 1.236, 19.401], [6.063, 0.529, 21.61], [4.316, 8.174, 23.626], [8.013, 6.838, 19.656], [2.566, 8.499, 21.811], [7.911, 9.718, 20.018], [6.067, 7.028, 23.208], [10.206, 1.082, 17.405], [6.107, 3.309, 19.076], [6.064, 1.775, 23.198], [8.447, 5.391, 13.148], [4.424, 4.597, 20.01], [0.808, 0.481, 23.568], [6.164, 10.576, 19.48], [7.613, 4.37, 20.024], [2.684, 5.512, 19.442], [4.753, 1.907, 19.6], [1.765, 1.329, 15.038], [9.076, 1.918, 15.034], [7.813, 5.732, 23.586], [9.565, 7.029, 23.207], [4.313, 2.921, 23.628], [4.316, 4.366, 22.102], [2.563, 0.526, 21.615], [4.294, 7.213, 16.663], [4.316, 5.731, 23.577], [3.778, 7.178, 19.316], [3.152, 9.608, 15.882], [7.094, 0.525, 15.709], [2.951, 5.292, 12.667], [2.023, 6.726, 12.674], [9.479, 3.048, 16.601], [7.519, 10.525, 12.805], [10.046, 0.41, 13.399], [4.547, 1.395, 15.108], [9.831, 5.167, 12.088], [0.469, 8.969, 16.102], [3.029, 4.892, 17.632], [8.313, 0.196, 14.406], [5.718, 1.253, 16.39], [7.362, 2.451, 11.741], [8.408, 5.711, 14.879], [2.761, 1.791, 17.38], [2.246, 7.611, 14.159], [5.237, 10.567, 17.606], [5.086, 8.387, 14.292], [3.538, 3.878, 15.177], [10.545, 6.807, 18.856], [5.956, 8.425, 18.781], [3.138, 2.228, 15.723], [3.426, 8.923, 14.3]]}, "run_times": ["melt and quench of 2 cells with the learned potential PET-MAD, 64 runs (168 atoms): 2,478 to 6,967 s each on 4 vCPUs (AMD EPYC, Intel Xeon).", "r²SCAN relaxation, 127 runs (168 atoms): 91 to 1,007 s each on 16 vCPUs (AMD EPYC, Intel Xeon).", "HSE06 single point, 4 runs (168 atoms): 656 to 1,028 s each on 16 vCPUs (AMD EPYC, Intel Xeon)."]}